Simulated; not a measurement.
{"formula": "Sc2In3NpSe6", "space_group": "C2/m", "property": "magnetic ground state among collinear orders", "method": {"name": "r²SCAN+rVV10", "program": "dft", "known_error": "On compounds of Ce, Yb and the actinides in our tests, it told rightly whether a magnet has a net moment or is an antiferromagnet in 29 of 41, and gave moments to 30 of 43 that have no magnetic order."}, "notes": ["The moments are spins alone, and a site's is that within a sphere whose radius is about 0.4 of its atom's shortest bond.", "The values with spin–orbit coupling rest on a further run, with no atom moved and the spins started along c. All the others leave it out. A small change in an actinide's spin doesn't show that the coupling matters little.", "A partly filled 5f shell has several states in r²SCAN, and a calculation can end in one that is up to 0.1 eV per atom above the lowest, with another gap and another ranking of the magnetic orders.", "The moments on neptunium are the spins alone, without the orbital moment, which opposes the spin and is usually as large or larger. The real moments on neptunium, and their order, may be quite different, or they may vanish.", "r²SCAN puts the filled 5f levels of neptunium too high and the empty ones too low, so the real gap may be much wider than r²SCAN's."], "caution": "Some of these results are doubtful; see the notes after them.", "structure": {"cell": {"a": 6.96, "b": 12.018, "c": 7.946, "beta": 106.87}, "sites": [["Sc", "4g", 0, 0.1669, 0], ["In", "2c", 0, 0, 0.5], ["In", "4h", 0, 0.3384, 0.5], ["Np", "2b", 0, 0.5, 0], ["Se", "4i", 0.2137, 0, 0.2005], ["Se", "8j", 0.2451, 0.3236, 0.2066]], "relaxed_in": "r²SCAN+rVV10", "starting_structure": "a calculated one from the Alexandria database"}, "values": {"magnetic_order": "antiferromagnetic", "kind_of_order_is_decided_in_this_method": false, "net_moment_μB_per_formula_unit": 0.0, "site_moments_μB": {"Np": [3.65, -3.65]}, "with_spin_orbit": {"sizes_of_spin_moments_μB": {"Np": 3.5}}, "without_it_on_the_same_k_points": {"sizes_of_spin_moments_μB": {"Np": 3.65}}, "list_of_orders": null}, "ground_state": {"method": "r²SCAN+rVV10", "program": "dft", "energy_above_hull_meV_per_atom": null}, "notes_on_the_results": {"notes": ["The magnetic order is undecided, since the lowest states are too close to rank with confidence. One of them has a net moment of 4.0 μB per formula unit, and the values are for another. Spins are opposed in all of the Np–Np pairs at 6.94 Å and in none at 6.96 Å. The spins form alternating (010) layers, 6.0 Å apart. With its spins parallel, the net moment is 4.00 μB per formula unit, which counts the spin outside the spheres too.", "This is the lowest state found from six collinear starts. With the two compared states relaxed and with the full k-points, this state lies 0.4 meV per Np below parallel spins. The gap depends on the order: in r²SCAN+rVV10 and on the same k-points, another state, with a net moment of 4.0 μB per formula unit, has a gap that is 0.10 eV narrower.", "The runs that ranked the magnetic orders may have filled the f orbitals differently, so the energies of the first, rougher runs aren't listed.", "The ground state's band edges weren't searched for again with spin–orbit coupling, so its gap with that may be too wide.", "A run with spin–orbit coupling can settle in several states, so it was started both afresh and from the saved density of a run without the coupling. The start from the density gives the values with the coupling, since it ended 7 meV per Np atom below the fresh start, which had a gap of 0.56 eV. These starts can't rule out a still lower state. Each run that read the density was on the DFT code, and its time includes a repeat of the run that saved it."]}}